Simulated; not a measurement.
{"formula": "Na2LiTlCl6", "space_group": "R3", "property": "orbital make-up of the electronic states", "method": {"name": "r²SCAN+rVV10, with Löwdin's projections of the states", "program": "our DFT code", "known_error": "In our tests on 61 crystals, our DFT code and VASP agreed within 0.05 eV on a centre and 1 point on a share nine times in ten, but another choice of orbitals often changes a share by 10 to 60% of itself, and typically moves a centre by 0.1 eV, or by 0.3 for an early metal's d and 0.7 for a metal's p."}, "notes": ["Our DFT code projects the states on free atoms' orbitals, made orthogonal by Löwdin's method, and our own script averages over energy, so counts and shares are approximate.", "A shell's centre is the mean energy of the middle 80% of its filled states, over all its element's atoms, and its marks are the means around their 10% and 90% points. Its count includes its share of the bonds, so a formally empty shell has one too.", "Energies are from the valence-band top, and states are counted down to −17 eV. A shell may have gaps between its marks, so its centre is a mean and needn't be a level. Weight in a distant band can pull a mark far out, and the centre too.", "The shares of the highest filled and the lowest empty state are means over any states that are degenerate with them. Those within 0.3 eV can differ, since a flatter band nearby can outweigh that state.", "The rest of the states lies in shells that aren't named, such as most elements' outer s, or in no orbital, as between the atoms. Most metals' empty p shells aren't projected on, so their neighbours' counts and shares take in part of that weight.", "These states are calculated without spin–orbit coupling, which would split Tl 6p.", "The remaining notes are on the crystal's structure and ground state.", "The gap of a halide in r²SCAN+rVV10 is typically 25 to 35% too narrow, by our tests."], "structure": {"cell": {"a": 6.607, "c": 19.623}, "sites": [["Na", "3a", 0, 0, 0], ["Na", "3a", 0, 0, 0.4966], ["Li", "3a", 0, 0, 0.6737], ["Tl", "3a", 0, 0, 0.319], ["Cl", "9b", 0.0081, 0.6455, 0.069], ["Cl", "9b", 0.0115, 0.341, 0.2522]], "relaxed_in": "r²SCAN+rVV10", "starting_structure": "a calculated one from the Alexandria database"}, "values": {"filled_shells": {"Tl 6s": {"electrons_per_atom": 1.0, "centre_eV": -5.22, "lower_mark_eV": -11.5, "upper_mark_eV": -4.8}, "Tl 6p": {"electrons_per_atom": 1.3, "centre_eV": null, "lower_mark_eV": null, "upper_mark_eV": -1.7}, "Cl 3p": {"electrons_per_atom": 5.6, "centre_eV": -0.93, "lower_mark_eV": -2.4, "upper_mark_eV": -0.1}}, "shares_within_0.3_eV_of_the_valence_band_top_percent": {"Cl 3p": 98, "the rest": 2}, "shares_within_0.3_eV_of_the_conduction_band_bottom_percent": {"Cl 3p": 50, "Tl 6s": 44, "the rest": 6}, "shares_of_the_highest_filled_state_percent": {"Cl 3p": 98, "the rest": 2}, "shares_of_the_lowest_empty_state_percent": {"Cl 3p": 44, "Tl 6s": 39, "the rest": 17}}, "ground_state": {"method": "r²SCAN+rVV10", "program": "our DFT code", "energy_above_hull_meV_per_atom": 9, "magnetic_order": "none"}, "notes_on_the_results": {"notes": ["Part of Tl 6p lies far down, among the s bands, which pull its lower mark down to −13.4 eV, and can pull its centre too, which comes out at −6.17 eV, so neither is given as a value."]}, "run_times": {"this_property": ["Our DFT code, r²SCAN+rVV10 single point with density of states (10 atoms, 5×5×5 k-mesh, 10×10×10 k-mesh for the density of states): 19 s on 16 vCPUs (AMD EPYC)."]}}